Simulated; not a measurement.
{"formula": "InGa2As3", "space_group": "Cc", "property": "lattice thermal conductivity", "of": {"temperature_K": 300}, "method": {"name": "the phonons' Boltzmann equation with three-phonon, four-phonon and isotope scattering, and wave-like tunnelling between branches, on forces from r²SCAN+rVV10", "program": "The DFT code, phono3py 4.13 and FourPhonon 1.3, with our own scripts for the force constants", "known_error": "In our test of r²SCAN near 300 K on 44 crystals that are bonded in three dimensions, it lay typically 13% above single crystals' measured values and 50% above polycrystals', and one in ten was off by a factor of 2."}, "notes": ["In and Ga are ordered here on sites with like surroundings, over which a real sample may mix them at random. The conductivity is the ordered model's. Scattering by disorder is left out, so the disordered alloy's may be several times lower, above all where it mixes unlike masses.", "The conductivity is a mean over directions, for the perfect lattice as it is at 0 K, whether or not that survives to this temperature.", "The force constants were fitted to the forces in 142 randomly displaced supercells, with Born charges found by perturbation theory with r²SCAN.", "The strongest bonds set the cubic forces' share, which says little of a loosely held atom.", "The carriers' medians are weighted by the heat that each mode carries, and that of the free path needn't be the product of the other two. These medians follow whichever modes still carry the heat, so more scattering can raise them.", "Branches are counted from the lowest at each wavevector.", "The phonons' mesh has 810 wavevectors, and a listed mode's share of the heat is that of all its equivalent wavevectors together. The modes nearest Γ also stand for the longer waves that the mesh misses, so their shares, and those of the lowest frequencies, depend on the mesh.", "Tunnelling between branches is in the conductivity, and is left out of the shares of the heat and of the medians.", "The grains' walls are taken to scatter every phonon. The values by axis within one grain include tunnelling.", "An element's sites are numbered in the order in which the structure lists them.", "Wavevectors q are in the reciprocal axes of the conventional cell."], "caution": "The crystal's structure or ground state is in some doubt; see the notes after the results.", "structure": {"cell": {"a": 7.085, "b": 12.295, "c": 7.073, "beta": 109.27}, "sites": [["In", "4a", 0, 0.086, 0], ["Ga", "4a", 0.0003, 0.417, -0.0001], ["Ga", "4a", 0.4992, 0.246, -0.0006], ["As", "4a", 0.364, 0.4071, 0.1102], ["As", "4a", 0.3675, 0.2399, 0.6302], ["As", "4a", 0.3918, 0.0817, 0.1321]], "relaxed_in": "r²SCAN+rVV10", "starting_structure": "a calculated one from the Alexandria database"}, "values": {"conductivity_W_per_m_K": 17, "conductivity_by_axis_W_per_m_K": {"a": 18, "b": 16, "c": 17}, "isotopically_pure_conductivity_W_per_m_K": 17, "conductivity_in_100_nm_grains_W_per_m_K": 6.4, "conductivity_by_axis_within_one_100_nm_grain_W_per_m_K": {"a": 6.8, "b": 5.8, "c": 6.5}, "frequency_below_which_heat_is_carried_in_100_nm_grains_cm-1": {"50%": 65, "90%": 145}, "percent_of_heat_by_the_lowest_three_branches_in_100_nm_grains": 44, "lattice_thermal_diffusivity_mm2_per_s": 11, "isochoric_heat_capacity_MJ_per_m3_K": 1.6, "heat_carriers": {"median_free_path_nm": 270, "median_speed_km_per_s": 2.5, "median_lifetime_ps": 100, "percent_of_heat_capacity_that_carries_half_the_heat": 0.8}, "frequency_below_which_heat_is_carried_cm-1": {"50%": 41, "90%": 109}, "percent_of_heat_by_frequency_cm-1": {"0 to 20": 13, "20 to 40": 35, "40 to 60": 27, "60 to 80": 7, "80 to 100": 6, "100 to 120": 5, "120 to 140": 3, "over 140": 4}, "percent_of_heat_by_branch": {"1": 28, "2": 22, "3": 23, "4": 3, "5": 2, "6": 1, "7 to 36": 21}, "modes_that_carry_the_most_heat": [{"branch": 3, "at": "q = (0, 1/5, 0)", "equivalent_wavevectors": 2, "frequency_cm-1": 26, "speed_km_per_s": 4.7, "lifetime_ps": 300, "percent_of_heat": 2.7}, {"branch": 3, "at": "q = (0, 1/5, 1/9)", "equivalent_wavevectors": 4, "frequency_cm-1": 36, "speed_km_per_s": 4.5, "lifetime_ps": 190, "percent_of_heat": 2.6}, {"branch": 3, "at": "q = (1/9, 1/5, 0)", "equivalent_wavevectors": 4, "frequency_cm-1": 36, "speed_km_per_s": 4.6, "lifetime_ps": 190, "percent_of_heat": 2.6}, {"branch": 3, "at": "q = (1/9, 0, 0)", "equivalent_wavevectors": 2, "frequency_cm-1": 28, "speed_km_per_s": 5.0, "lifetime_ps": 210, "percent_of_heat": 2.0}, {"branch": 3, "at": "q = (1/9, 0, −1/9)", "equivalent_wavevectors": 2, "frequency_cm-1": 28, "speed_km_per_s": 4.3, "lifetime_ps": 260, "percent_of_heat": 1.9}, {"branch": 3, "at": "q = (1/9, 1/5, −1/9)", "equivalent_wavevectors": 4, "frequency_cm-1": 41, "speed_km_per_s": 4.8, "lifetime_ps": 120, "percent_of_heat": 1.7}, {"branch": 3, "at": "q = (0, 0, 1/9)", "equivalent_wavevectors": 2, "frequency_cm-1": 28, "speed_km_per_s": 5.0, "lifetime_ps": 180, "percent_of_heat": 1.7}, {"branch": 1, "at": "q = (1/9, 1/5, 0)", "equivalent_wavevectors": 4, "frequency_cm-1": 19, "speed_km_per_s": 2.8, "lifetime_ps": 290, "percent_of_heat": 1.5}], "heat_capacity_weighted_anharmonic_linewidth_percent_of_frequency": 0.71, "cubic_forces_at_classical_thermal_displacements_percent_of_harmonic": 17, "four_phonon_percent_of_heat_carrying_phonons_scattering": 10, "tunnelling_percent_of_conductivity": 1}, "ground_state": {"method": "r²SCAN+rVV10", "program": "dft", "energy_above_hull_meV_per_atom": 11, "magnetic_order": "none"}, "notes_on_the_results": {"notes": ["The conductivity would be 11% higher without four-phonon scattering, and 1% lower in the relaxation-time approximation.", "Our own correction for the longest sound waves, which phono3py's mesh samples poorly, gives 13% of the conductivity.", "By the fitted force constants, the lowest optical mode at Γ is 52 cm⁻¹, moving the atoms mostly along a, with 41% of its kinetic energy on In, 40% on As (19% on As3 and 11% on As2) and 19% on Ga (10% on Ga2); and the lowest mode of the waves that double the cell, at q = (0, 0, 1/2), is 44 cm⁻¹, moving the atoms mostly along a, with 43% of its kinetic energy on As (16% on As1 and 15% on As3), 32% on In and 26% on Ga (13% on Ga1 and 13% on Ga2). A mode can be low because its atoms are heavy, so these shares needn't show which atom is held most loosely.", "A separate calculation of its harmonic spectrum, by frozen waves, found no imaginary mode at its own wavevectors.", "The remaining notes are on the crystal's structure and ground state.", "At its size, the gap in r²SCAN+rVV10 is typically 20 to 40% too narrow, by our tests, and can be under half the real one."]}, "run_times": {"this_property": ["Drawing of randomly displaced supercells: 2 s on 4 vCPUs (AMD EPYC).", "r²SCAN+rVV10 single point, 146 runs: from 7 s (36 atoms, 6 k-points) to 44 s (60 atoms, 9 k-points) on 16 vCPUs, summing to 48 min.", "r²SCAN DFPT permittivity and Born charges with their ground state (12 atoms, 135 k-points, further k-points of its own for the field's response): 2.9 min on 16 vCPUs (AMD EPYC).", "phono3py and FourPhonon, phonon Boltzmann transport with three-phonon scattering and randomly sampled four-phonon processes, after a fit of force constants to given forces (12 atoms, 810 three-phonon q-points): 8.3 min on 16 vCPUs (Intel Xeon).", "Together these used 16 vCPU-hours."]}}